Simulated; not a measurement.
{"formula": "NiClF3", "space_group": "P1", "property": "band gap", "method": {"name": "HSE06, without phonons or spin–orbit coupling", "program": "dft", "known_error": "In our tests on 44 magnetic insulators of 3d metals, HSE06 missed the measured gap, mostly an edge of absorption, by 0.7 eV on average, and was usually too wide."}, "notes": ["Whether the gap is direct is judged in the zone of the magnetic cell, which is twice as large as the crystal's primitive cell and folds its bands.", "HSE06 can hold up moments and open a false gap in a compound that is really a metal, as many with one d electron or a mixed valence are.", "The remaining notes are on the crystal's structure and ground state.", "r²SCAN+U+rVV10 can choose the wrong magnetic order, or give one to a crystal that really has none."], "structure": {"cell": {"a": 5.021, "b": 5.067, "c": 7.253, "alpha": 83.2, "beta": 81.82, "gamma": 61.09}, "sites": [["Ni", "1a", 0, 0, 0], ["Ni", "1a", 0.329, 0.336, 0.0026], ["Cl", "1a", 0.623, 0.5278, 0.4192], ["Cl", "1a", 0.6526, 0.7855, 0.5861], ["F", "1a", -0.0066, 0.681, 0.1395], ["F", "1a", 0.0417, 0.2983, 0.8575], ["F", "1a", 0.2634, 0.0127, 0.1428], ["F", "1a", 0.3406, 0.6674, 0.852], ["F", "1a", 0.6375, 0.2849, 0.158], ["F", "1a", 0.7077, 0.0335, 0.8592]], "relaxed_in": "r²SCAN+U+rVV10 (U = 2.4 eV on Ni)", "starting_structure": "a calculated one from the Alexandria database"}, "values": {"band_gap_eV": 1.03, "gap_type": "indirect", "least_direct_gap_eV": 1.07, "sizes_of_the_largest_moments_within_atomic_spheres_μB": {"Ni": 1.66, "Cl": 0.28, "F": 0.16}}, "ground_state": {"method": "r²SCAN+U+rVV10", "program": "dft", "energy_above_hull_meV_per_atom": 124, "band_gap_eV": 0.43, "magnetic_order": "antiferromagnetic"}, "run_times": {"this_property": ["HSE06 single point with band energies (20 atoms, 24 k-points, bands at 5 k-points, spin-polarised): 2.8 min on 16 vCPUs (Intel Xeon)."]}}